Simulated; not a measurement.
{"formula": "Hf2Co2Sn", "space_group": "Cmmm", "property": "orbital make-up of the electronic states", "method": {"name": "r²SCAN, with Löwdin's projections of the states", "program": "our DFT code", "known_error": "In our tests on 61 crystals, our DFT code and VASP agreed within 0.05 eV on a centre and 1 point on a share nine times in ten, but another choice of orbitals often changes a share by 10 to 60% of itself, and typically moves a centre by 0.1 eV, or by 0.3 for an early metal's d and 0.7 for a metal's p."}, "notes": ["Our DFT code projects the states on free atoms' orbitals, made orthogonal by Löwdin's method, and our own script averages over energy, so counts and shares are approximate.", "A shell's centre is the mean energy of the middle 80% of its filled states, over all its element's atoms, and its marks are the means around their 10% and 90% points. Its count includes its share of the bonds, so a formally empty shell has one too.", "Energies are from the Fermi level, and states are counted down to −12 eV, or −17 for Hf 5d, Sn 5s and Sn 5p. A shell may have gaps between its marks, so its centre is a mean and needn't be a level. Weight in a distant band can pull a mark far out, and the centre too.", "Densities of states are of both spins, and are converged to about 5%, except beside narrow peaks and in dips. Those at the Fermi level are averaged over about 0.1 eV, so beside a steep edge they take in its tail.", "The rest of the states lies in shells that aren't named, such as most elements' outer s, or in no orbital, as between the atoms. Most metals' empty p shells aren't projected on, so their neighbours' counts and shares take in part of that weight.", "These states are calculated without spin–orbit coupling, which would split Hf 5d and Sn 5p.", "The remaining notes are on the crystal's structure and ground state.", "r²SCAN puts the magnetic metals Cr, Fe and Co too low in energy beside many of their compounds, so one that has been made can seem unstable, most of all where that element is among its competing phases.", "r²SCAN can give a metal moments that are too large, or that the real one lacks, and can choose the wrong order."], "values": {"filled_shells": {"Hf 5d": {"electrons_per_atom": 3.1, "centre_eV": -2.43, "lower_mark_eV": -4.9, "upper_mark_eV": -0.5}, "Co 3d": {"electrons_per_atom": 7.9, "centre_eV": -2.03, "lower_mark_eV": -3.5, "upper_mark_eV": -0.7}, "Sn 5s": {"electrons_per_atom": 1.4, "centre_eV": -7.89, "lower_mark_eV": -9.8, "upper_mark_eV": -3.4}, "Sn 5p": {"electrons_per_atom": 3.0, "centre_eV": -3.16, "lower_mark_eV": -6.3, "upper_mark_eV": -0.8}}, "states_at_the_fermi_level_per_eV_per_atom": 0.58, "mean_states_per_eV_per_atom_in_ranges_from_the_fermi_level": {"−1.5 to 0 eV": 1.18, "−0.3 to 0 eV": 0.56, "0 to 0.3 eV": 0.55, "0 to 1.5 eV": 0.57}, "shares_at_the_fermi_level_percent": {"Hf 5d": 38, "Co 3d": 35, "Sn 5p": 11, "Sn 5s": 2, "the rest": 13}, "states_at_the_fermi_level_per_eV_per_atom_of_its_element": {"Hf 5d": 0.55, "Co 3d": 0.51, "Sn 5s": 0.053, "Sn 5p": 0.33}}, "structure": {"cell": {"a": 4.063, "b": 13.343, "c": 3.202}, "sites": [["Hf", "4i", 0, 0.1499, 0], ["Co", "4j", 0, 0.3096, 0.5], ["Sn", "2c", 0.5, 0, 0.5]], "relaxed_in": "r²SCAN", "starting_structure": "a calculated one from the Alexandria database"}, "ground_state": {"method": "r²SCAN", "program": "our DFT code", "energy_above_hull_meV_per_atom": 65, "magnetic_order": "antiferromagnetic"}, "notes_on_the_results": {"notes": ["Within 1.5 eV of the Fermi level the density of states, per eV and atom and averaged over about 0.1 eV, is highest (1.84) at −1.35 eV. Within 1.5 eV of the Fermi level it is lowest (0.36) at +0.50 eV.", "The remaining notes are on the crystal's structure and ground state.", "Another structure of this formula, one built by analogy in space group P4/mbm, lies 31 meV per atom below the crystal."]}, "run_times": {"this_property": ["Our DFT code, r²SCAN single point with density of states (10 atoms, 297 k-points, 1,600-point k-mesh for the density of states, spin-polarised): 57 s on 16 vCPUs (AMD EPYC)."]}}